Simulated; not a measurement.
{"formula": "Sr6CuAg3", "space_group": "P2_1/m", "property": "Bader charges", "method": {"name": "r²SCAN, with Bader's analysis of the density", "program": "our DFT code", "known_error": "In our tests on over 100 crystals, our DFT code's and VASP's mean charges of an element differed by 0.01 e in the median, and by about 0.3 e at most, in perchlorates, where our DFT code's match a calculation with all the electrons."}, "notes": ["Sites are numbered by element in the order of the structure's list, and are given only where an element's atoms differ by 0.05 e or more.", "A Bader charge is not an oxidation state: in a salt it's usually smaller, and in an alloy it also counts how the atoms share the space.", "Our own script averages the atoms' charges, and gives any maximum of the density on a bond between two like atoms of a non-metal or metalloid to those atoms.", "Electrons between the atoms, as in an electride, count as an atom's unless the density has a maximum there."], "values": {"mean_charges_e": {"Sr": 1.12, "Cu": -1.59, "Ag": -1.71}, "charges_of_unlike_sites_e": {"Sr1": 1.04, "Sr2": 1.07, "Sr3": 1.14, "Sr4": 1.26, "Sr5": 1.14, "Sr6": 1.07, "Ag1": -1.83, "Ag2": -1.34, "Ag3": -1.97}, "mean_basin_volumes_Å3": {"Sr": 28.7, "Cu": 42.1, "Ag": 50.5}}, "structure": {"cell": {"a": 12.045, "b": 4.455, "c": 14.717, "beta": 112.15}, "sites": [["Sr", "2e", 0.0167, 0.25, 0.3872], ["Sr", "2e", 0.0632, 0.25, 0.9026], ["Sr", "2e", 0.4015, 0.25, 0.5873], ["Sr", "2e", 0.6547, 0.25, 0.8994], ["Sr", "2e", 0.662, 0.25, 0.2012], ["Sr", "2e", 0.7399, 0.25, 0.6724], ["Cu", "2e", 0.4116, 0.25, 0.2684], ["Ag", "2e", 0.1687, 0.25, 0.1555], ["Ag", "2e", 0.4221, 0.25, 0.9727], ["Ag", "2e", 0.8047, 0.25, 0.4682]], "relaxed_in": "r²SCAN", "starting_structure": "a calculated one from the Alexandria database"}, "ground_state": {"method": "r²SCAN", "program": "our DFT code", "energy_above_hull_meV_per_atom": 73, "magnetic_order": "none"}, "run_times": {"this_property": ["Our DFT code, r²SCAN single point with Bader charges (20 atoms, 140 k-points): 50 s on 16 vCPUs (Intel Xeon)."]}}